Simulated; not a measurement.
{"formula": "BaCoRuP2", "space_group": "I-4m2", "property": "relaxed structure and formation energy", "method": {"name": "r²SCAN", "program": "dft", "known_error": "On compounds other than oxides and halides in our tests, it missed measured formation enthalpies by 0.06 eV per atom and volumes by 1.6% on average. Its competing phases and elements may have used any of our builds. Put on one zero, their energies agreed within 0.13 meV per atom in nine of ten, but about one magnetic run in fifty ended in another state."}, "notes": ["A learned potential took the relaxation's first steps, and DFT finished it. No distortion of lower symmetry was looked for, except any that an order of spins or orbitals brings, so the crystal may be unstable against one.", "The hull is built from a list of measured and predicted phases of these elements, in the same method. Most of those were relaxed by a learned potential and then loosely by DFT, which in a few left the potential's cell as it was.", "In our tests the cohesive energies of 22 transition metals missed by 0.4 eV per atom on average, and a compound carries its elements' errors in proportion.", "The states at the Fermi level are averaged over about 0.1 eV.", "Our list of phases has no other structure of this formula, so none was compared.", "r²SCAN puts the magnetic metals Cr, Fe and Co too low in energy beside many of their compounds, so one that has been made can seem unstable, most of all where that element is among its competing phases. In our tests, the formation energies of CoSb, Co₂P, Zr₂Co, HfCo₂, FeGe, FeSi and Cr₃Si lay about 0.1 to 0.2 eV per atom above measured ones, but those of Pt's alloys with Cr or Fe (CrPt₃, FePt, FePt₃ and Fe₃Pt) lay about as far below."], "values": {"formation_energy_eV_per_atom": -0.965, "energy_above_hull_meV_per_atom": 6, "cohesive_energy_eV_per_atom": 4.93, "band_gap_eV": 0.0, "states_at_fermi_level_per_eV_per_atom": 0.32, "unenhanced_sommerfeld_coefficient_mJ_per_K2_per_mol_of_atoms": 0.76, "density_g_per_cm3": 6.34, "volume_Å3_per_atom": 18.83, "magnetic_order": "none", "dimensions_of_bonding": 3, "is_polar": false, "nearest_neighbours_Å": {"Co–P": 2.26, "Ru–P": 2.26, "Ba–P": 3.37}, "neighbours": {"Ba": "8 P at 3.37 Å [BaP₈ cube]", "Co": "4 P at 2.26 Å and 4 Ru at 2.73 Å [CoP₄ tetrahedron, angles 106 to 117°]", "Ru": "4 P at 2.26 Å and 4 Co at 2.73 Å [RuP₄ tetrahedron, angles 106 to 117°]", "P": "2 Co at 2.26 Å, 2 Ru at 2.26 Å and 4 Ba at 3.37 Å"}, "shortest_distances_of_other_pairs_Å": {"Ba–Co": 3.71, "Ba–Ru": 3.71, "Ba–Ba": 3.86, "Co–Co": 3.86, "Ru–Ru": 3.86}, "lowest_mixture_of_other_formulas": [{"formula": "BaCo2P2", "space_group": "I4/mmm", "share_of_atoms": 0.5, "formation_energy_eV_per_atom": -0.859, "structure_is_by_analogy": true}, {"formula": "BaRu2P2", "space_group": "I4/mmm", "share_of_atoms": 0.5, "formation_energy_eV_per_atom": -1.083, "structure_is_from": "the Materials Project"}], "energy_above_that_mixture_meV_per_atom": 6}, "structure": {"cell": {"a": 3.857, "c": 12.657}, "sites": [["Ba", "2a", 0, 0, 0], ["Co", "2c", 0, 0.5, 0.25], ["Ru", "2d", 0, 0.5, 0.75], ["P", "4e", 0, 0, 0.3436]], "relaxed_in": "r²SCAN", "before_relaxation": {"source": "a calculated one, made by putting other elements into a structure from the Materials Project or the Crystallography Open Database and relaxing it with the learned potential PET-OMat", "space_group": "I-4m2", "cell": {"a": 3.894, "c": 12.606}, "sites": [["Ba", "2a", 0, 0, 0], ["Co", "2c", 0, 0.5, 0.25], ["Ru", "2d", 0, 0.5, 0.75], ["P", "4e", 0, 0, 0.3442]]}}, "notes_on_the_results": {"notes": ["Through its 8 P, Ba shares faces with 4 Ba, edges with 4 Ba, 4 Co and 4 Ru, and corners with 8 Co and 8 Ru. Through its 4 P, Co shares edges with 4 Ba and 4 Ru, and corners with 8 Ba and 4 Co (Co–P–Co 117°). Through its 4 P, Ru shares edges with 4 Ba and 4 Co, and corners with 8 Ba and 4 Ru (Ru–P–Ru 117°).", "The formation energy is relative to bcc Ba, ferromagnetic fcc Co (lower in r²SCAN than its usual form), hcp Ru and black P (measured enthalpies usually start from red P or else from white P, which lies higher).", "No lower state came from starting with parallel or opposed spins."]}, "run_times": {"relaxation_and_ground_state": ["r²SCAN single point, 10 runs: from 7 s (5 atoms, 392 k-points, light settings) to 28 s (10 atoms, 200 k-points, spin-polarised, light settings) on 4 vCPUs (AMD EPYC), summing to 2.3 min.", "r²SCAN single point (10 atoms, 288 k-points, spin-polarised, light settings): 17 s on 16 vCPUs (AMD EPYC).", "r²SCAN relaxation (5 atoms, 400 k-points, 5 steps): 13 s on 4 vCPUs (AMD EPYC).", "r²SCAN single point with band energies (5 atoms, 512 k-points, bands at 210 k-points): 25 s on 4 vCPUs (AMD EPYC).", "Together these used 16 vCPU-minutes."]}}